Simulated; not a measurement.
{"formula": "LiCuO", "space_group": "I4/mmm", "property": "point defect", "of": {"defect": "Mg on Li's site"}, "method": {"name": "r²SCAN supercell at one k-point, searched from several starting structures in PBEsol, corrected for its size, and set against HSE06's band edges", "program": "VASP 6.6.1, with our DFT code for the band edges and the permittivity, and pydefect 0.10.1 for the correction"}, "notes": ["Charges from +1 to −1 were calculated, in a supercell of 96 atoms whose images lie 11.4 Å apart. There, at one mean-value k-point, away from Γ, VASP relaxed ten defect structures with PBEsol, and then, with r²SCAN, the best at each charge that the defect held. A relaxation stops, often at its first step in the second functional, once it is predicted to gain under 4 meV more in the first or 8 meV in the second, and that gain is counted. One that runs out of steps may have up to 50 meV left. The size correction (after Kumagai and Oba) uses a static permittivity of 6.4 to 8.6 by axis.", "O₂ is taken as no richer than at 1000 K and 1 bar, and all else is at 0 K.", "The remaining notes are on the crystal's structure and ground state.", "r²SCAN puts Cu's and Ag's filled d levels too high, so such a compound's gap is typically 0.8 to 1.5 eV too narrow, and can close."], "caution": "Some of these results are doubtful; see the notes after them.", "structure": {"cell": {"a": 8.394, "c": 3.824}, "sites": [["Li", "8i", 0.3518, 0, 0], ["Cu", "8h", 0.3412, 0.3412, 0], ["O", "8j", 0.1904, 0.5, 0]], "relaxed_in": "r²SCAN", "starting_structure": "a measured one from the Crystallography Open Database"}, "values": {"host_band_gap_eV": 2.29, "stable_charges": [1, 0], "transition_levels": [{"charges": "+1/0", "above_valence_band_eV": 2.13, "below_conduction_band_eV": 0.16, "kind": "probably a shallow donor"}], "formation_energy_with_fermi_level_at_valence_band_top_eV": {"+1": 0.77, "0": 2.9}, "formation_energy_with_fermi_level_in_mid_gap_eV": 1.91, "growth_for_these_energies": {"favours_the_defect": "most", "chemical_potentials_from_elements_at_0_K_eV": {"Mg": -4.08, "Li": -2.04}, "in_equilibrium_with": ["elemental Cu", "solid MgO from the Materials Project"]}, "unpaired_electrons": {"+1": 0, "0": 1}}, "ground_state": {"method": "r²SCAN", "program": "our DFT code", "energy_above_hull_meV_per_atom": 0, "magnetic_order": "none"}, "notes_on_the_results": {"notes": ["Aligned by the mean electrostatic potential, HSE06's valence-band top lies 0.66 eV below r²SCAN's, and its conduction-band bottom 0.11 eV above r²SCAN's, whose gap is 1.52 eV with the supercell's settings. Unless it is said below, a deep level stays put while those edges move, so its depth changes by that edge's shift.", "At a charge of 0 the electron has a wide orbital made of the band's own states, so that electron's energy is counted from the conduction-band bottom, and moves with it from r²SCAN to HSE06.", "At a charge of +1, it has 4 O at 1.96 to 2.00 Å, where Li had 4 O at 1.94 to 2.03 Å. At a charge of 0, with one unpaired electron, it has 4 O at 1.98 to 2.05 Å, where Li had 4 O at 1.94 to 2.03 Å.", "The following capture's numbers are only for information, and aren't settled, since a carrier has a wide orbital, which so small a cell confines. At a charge of 0 the defect can capture a hole from the valence-band top, which frees 2.13 eV. The atoms then move, by 0.9 amu^½ Å in mass-weighted distance, and give 0.19 eV to phonons, so the emission peaks at 1.94 eV. Of that relaxation, 0.09 eV is the correction for the cell's size, mostly for the ions' polarisation beyond it. The motion and its forces are only those within the cell. By the forces that set off that motion, the phonons' mean energy is 55 meV, and so the Huang–Rhys factor is 3.4. That makes the band 0.24 eV wide at half its height in the cold, and 0.27 eV at 300 K. The two states' parabolas cross 5.0 eV up, which is the classical barrier to capture without light. Any error in HSE06's gap passes into these energies.", "At a charge of −1 the extra electrons spread widely from each of the search's usual starting structures that settled in PBEsol, whose conduction band lies too low. So four distorted starting structures were relaxed again at a k-point where that band lies 0.24 eV higher. None gave a settled structure with those electrons localised in the gap. A DX centre isn't ruled out.", "With the Fermi level at the valence-band top, the formation energy is 5.55 eV at a charge of −1. By these runs that charge is never stable, and in a larger cell the defect may not keep it.", "The level (+1/0) is probably shallow, since nearly all of its depth is the correction for the cell's size. Only the nearest neighbours are listed, so longer bonds may be left out."], "on_the_method": {"known_error": "Twenty donors' levels were 0.15 eV from measured ones on average, but the seven deeper than 0.1 eV were 0.4 off and the worst 1.4; formation energies were 0.5 eV off for Schottky and Frenkel pairs, nearly all in halides, and a like calculation of neutral oxygen vacancies was 0.8 eV off."}}, "run_times": {"this_property": ["Our DFT code, r²SCAN single point (12 atoms, 81 k-points): 9 s on 4 vCPUs (AMD EPYC).", "Our DFT code, HSE06 single point with band energies (12 atoms, 192 k-points, bands at 2 k-points): 51 s on 16 vCPUs (AMD EPYC).", "Our DFT code, r²SCAN single point with band energies (12 atoms, 192 k-points, bands at 4 k-points): 8 s on 4 vCPUs (AMD EPYC).", "Our DFT code, r²SCAN DFPT Γ-point phonons, permittivity and Born charges with their ground state (12 atoms, 160 k-points, further k-points of its own for the field's response): 24 s on 16 vCPUs (AMD EPYC).", "pydefect, finite-size charge corrections, 12 runs: 2 to 3 s each on 4 vCPUs (AMD EPYC), summing to 35 s.", "Its runs, timed or not, include those on the perfect crystal, and any on an element, but not those behind its hull of competing phases."]}}